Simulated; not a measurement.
{"material": "amorphous SiO₂/largely crystalline HfO₂ with an oxide layer of 75% Sn and 25% Ga", "family": "dipole layers between amorphous silica and largely crystalline hafnia", "design": {"dopant": "Sn", "codopant": "Ga", "share": 25}, "added_cations_1e14_per_cm2": {"Ga": 1.81, "Sn": 5.44}, "method": "Learned potentials made this structure. NEP89 quenched the two films, and PET-MAD relaxed them, and then, with every mass set to 25 u, melted the middle of the stack at 5000 K, held it at 3200 K for 4.5 ps, cooled it to 1400 K in 9 ps and then to 100 K, and relaxed it. r²SCAN at 500 eV (PAW, Γ point, dipole correction) then relaxed it for up to 12 steps, towards 0.12 eV/Å. Atoms tagged 0 stayed where the potentials put them, and those tagged 2 moved as one body. The undoped stacks' and crystalline oxides' values were calculated beforehand in the DFT code, with the same PAW files. A threshold shift is the vacuum step of a blank, which is the same stack with a layer of HfO₂, less this stack's.", "check_against_measurements": "This method missed its check: for six elements, differences between mean shifts were 0.32 V off, where 0.25 was allowed and predicting no change gives 0.44. That supports a large change's direction, and not its size. The other quantities are unchecked. No measured shift was compared for Ga. No measured shift was compared for Sn.", "limits": "There is no silicon channel, gate metal or fixed charge, and the layer was put at the interface by hand. The potentials have no explicit long-range electrostatics. PET-MAD's energies favour large dipoles more than r²SCAN's do, so it probably exaggerates differences between layers. The slab's free faces can set its gap. The melt's height is fixed by an assumed volume for each oxide, which the added thickness mostly repeats.", "note": "This is one small glass. Its step scatters from glass to glass by 0.6 to 1.2 V, depending on the layer, so only the mean of many is a prediction. A state's shares are as the DFT code divides it among the atoms, and another division would give other shares.", "zero_of_the_shifts": "The blank only adds HfO₂ to HfO₂, which should shift nothing, yet its vacuum step lies 0.26 ± 0.05 V from that of the stack with no layer, for an unknown cause. So the zero of these shifts is unsure by about that much, and those from the blank were mostly more negative than the measured ones.", "threshold_shift_of_all_cells_V": {"mean": 0.114, "standard_error": 0.069, "cells": 120, "mean_from_the_stack_with_no_layer": 0.375}, "r2SCAN": {"vacuum_step_hafnia_less_silica_eV": -1.403, "slab_gap_eV": 2.921, "highest_filled_state_shares": {"O": 0.96, "Si": 0.0, "Hf": 0.04, "Ga": 0.0, "Sn": 0.0}, "lowest_empty_state_shares": {"O": 0.59, "Si": 0.01, "Hf": 0.05, "Ga": 0.03, "Sn": 0.32}, "threshold_shift_V": -0.09, "largest_force_left_eV_per_angstrom": 0.108, "dopants": {"Ga": {"effective_coordination_number": 3.77, "oxygen_bond_angstrom": 1.847, "share_of_its_oxygens_on_Si": 0.25, "share_of_its_oxygens_on_Hf": 0.75}, "Sn": {"effective_coordination_number": 5.35, "oxygen_bond_angstrom": 2.059, "share_of_its_oxygens_on_Si": 0.05, "share_of_its_oxygens_on_Hf": 0.86}}, "Si_O_Si_bridges": 45, "oxygens_on_one_Si": 6, "O_O_bonds": 0}, "HSE06_on_that_structure": {"vacuum_step_hafnia_less_silica_eV": -1.5, "slab_gap_eV": 3.979}, "structure_from_the_learned_potentials": {"cell_angstrom": [10.5, 10.5, 29.0], "elements": "O Si Si O O Si Si O O Si O O Si O O O O O Si O O O O O O O O O Si O O Si O O O Si Si O O O Si O O O Si O O Si O O Si Si Si O Si O O O O Si O O Si Si Si O Si Si O O O O Hf Hf O Hf Hf O O O Hf Hf O O O O O O O O O O Hf O O O Hf Hf Hf O O O O O O Hf O Hf O O O O O O O O O Hf Hf Hf O O O Hf O O O Hf O O Hf Hf Hf O O Hf O O Hf O O Hf O Hf O Ga Sn O O Sn O O Ga Sn O O Sn O O O O Sn Sn O O O O", "tags": "10001011111010010011000010101010111011110000100001011100011010100010011012111211221212221212222112122111222112121122222121111112121121222211112211111111111111111111111", "positions_angstrom": [[10.222, 0.037, 9.971], [2.773, 7.508, 6.071], [5.548, 6.995, 6.875], [3.584, 1.217, 7.816], [3.243, 0.529, 10.431], [3.217, 6.475, 8.581], [10.167, 5.137, 10.602], [2.384, 2.433, 11.92], [5.571, 1.714, 9.93], [5.706, 8.85, 12.768], [8.165, 2.562, 9.226], [2.497, 7.604, 7.67], [2.662, 0.834, 11.918], [8.548, 8.969, 5.913], [0.393, 4.509, 6.65], [10.091, 8.804, 11.952], [6.854, 7.806, 7.387], [10.115, 5.268, 9.013], [3.12, 1.736, 9.28], [4.776, 7.899, 11.841], [9.142, 8.653, 8.483], [6.147, 5.694, 6.114], [2.276, 0.732, 5.684], [8.913, 0.657, 7.45], [1.064, 4.403, 10.905], [10.33, 0.14, 5.306], [1.136, 0.236, 12.263], [8.212, 4.478, 7.357], [10.174, 0.59, 11.494], [4.796, 1.503, 5.534], [7.347, 2.104, 11.659], [2.027, 4.667, 6.603], [3.172, 6.532, 10.222], [8.834, 4.4, 11.129], [1.552, 2.178, 9.392], [0.05, 9.358, 8.904], [5.358, 3.305, 9.446], [3.369, 0.293, 13.253], [9.666, 6.17, 16.484], [2.103, 8.088, 11.967], [6.69, 4.342, 6.814], [7.545, 0.778, 5.19], [4.416, 7.71, 5.919], [2.776, 3.269, 6.194], [6.566, 0.859, 10.929], [5.593, 3.934, 7.956], [2.401, 5.958, 5.636], [9.656, 5.201, 7.465], [9.346, 6.672, 6.854], [5.97, 10.277, 11.971], [8.824, 0.057, 5.918], [1.217, 2.841, 10.849], [0.678, 7.863, 11.258], [0.891, 8.248, 9.709], [1.202, 10.078, 6.011], [2.55, 5.073, 8.092], [4.798, 6.534, 8.235], [10.382, 6.482, 11.414], [3.764, 3.216, 9.615], [6.364, 1.635, 5.947], [6.369, 4.147, 10.386], [6.475, 1.238, 7.529], [7.762, 3.315, 10.65], [3.366, 1.736, 6.3], [7.773, 1.135, 8.512], [0.888, 9.844, 7.602], [3.37, 7.064, 11.772], [8.456, 7.984, 7.179], [6.737, 3.186, 5.702], [3.182, 6.062, 13.033], [7.477, 0.128, 9.775], [1.851, 8.677, 5.418], [6.218, 6.109, 18.277], [4.588, 2.204, 23.384], [10.057, 7.41, 19.99], [8.1, 3.305, 19.361], [1.177, 8.704, 19.657], [2.836, 1.056, 23.808], [9.107, 9.175, 17.821], [4.24, 9.93, 18.171], [2.834, 10.122, 22.281], [6.34, 10.12, 22.279], [7.66, 5.368, 14.538], [4.587, 3.457, 21.803], [5.164, 8.877, 14.276], [6.339, 8.747, 23.749], [9.837, 8.746, 23.761], [8.098, 8.709, 21.798], [4.405, 1.969, 18.146], [2.835, 6.308, 23.81], [6.474, 9.906, 19.882], [4.587, 0.732, 21.994], [9.835, 4.866, 22.285], [8.087, 5.985, 21.99], [6.338, 1.055, 23.808], [4.63, 7.484, 17.995], [8.168, 8.34, 19.695], [4.587, 7.455, 23.381], [2.908, 6.296, 17.691], [1.079, 8.709, 21.798], [8.089, 3.459, 21.801], [9.886, 2.116, 19.754], [9.918, 3.908, 17.776], [6.376, 2.217, 19.71], [1.086, 0.736, 21.992], [2.834, 4.868, 22.288], [4.586, 5.982, 21.995], [0.952, 3.513, 19.68], [6.368, 4.706, 20.033], [6.338, 3.497, 23.756], [2.798, 9.868, 20.252], [8.089, 0.736, 21.989], [6.244, 7.438, 19.864], [1.438, 5.182, 18.611], [1.086, 3.458, 21.805], [2.833, 8.748, 23.749], [6.337, 6.307, 23.808], [8.089, 2.202, 23.383], [6.337, 4.869, 22.285], [4.854, 8.752, 16.267], [4.588, 8.707, 21.798], [6.244, 10.171, 16.66], [0.846, 7.564, 14.613], [4.7, 3.501, 19.591], [6.241, 7.101, 16.306], [9.718, 4.676, 20.138], [1.103, 10.342, 18.186], [8.088, 7.455, 23.381], [2.867, 3.969, 20.25], [9.833, 3.495, 23.759], [9.04, 9.234, 13.481], [8.605, 4.544, 16.02], [1.084, 7.456, 23.382], [2.76, 7.391, 19.586], [9.834, 6.303, 23.81], [9.837, 10.117, 22.283], [9.837, 1.052, 23.81], [1.084, 5.983, 21.994], [4.461, 8.601, 19.713], [8.079, 1.548, 18.007], [10.482, 9.984, 14.953], [10.101, 6.014, 18.508], [2.837, 3.497, 23.76], [1.086, 2.202, 23.387], [9.922, 3.343, 15.173], [7.204, 7.082, 14.763], [9.709, 0.518, 18.53], [0.984, 7.591, 17.754], [3.352, 7.197, 15.919], [1.858, 0.038, 14.544], [10.306, 2.195, 11.299], [2.084, 5.026, 15.975], [2.295, 6.434, 14.611], [2.813, 0.815, 17.533], [1.973, 1.714, 15.692], [7.226, 8.198, 13.045], [0.997, 3.398, 16.346], [4.422, 4.953, 18.178], [7.315, 4.303, 17.632], [9.766, 9.879, 20.186], [8.972, 0.447, 12.566], [6.135, 0.716, 18.319], [10.261, 8.178, 16.214], [1.689, 2.476, 18.073], [8.541, 8.305, 15.195], [8.15, 6.686, 18.528], [3.018, 9.9, 16.015]]}, "structure_after_r2SCAN": {"cell_angstrom": [10.5, 10.5, 29.0], "elements": "O Si Si O O Si Si O O Si O O Si O O O O O Si O O O O O O O O O Si O O Si O O O Si Si O O O Si O O O Si O O Si O O Si Si Si O Si O O O O Si O O Si Si Si O Si Si O O O O Hf Hf O Hf Hf O O O Hf Hf O O O O O O O O O O Hf O O O Hf Hf Hf O O O O O O Hf O Hf O O O O O O O O O Hf Hf Hf O O O Hf O O O Hf O O Hf Hf Hf O O Hf O O Hf O O Hf O Hf O Ga Sn O O Sn O O Ga Sn O O Sn O O O O Sn Sn O O O O", "tags": "10001011111010010011000010101010111011110000100001011100011010100010011012111211221212221212222112122111222112121122222121111112121121222211112211111111111111111111111", "positions_angstrom": [[10.162, 0.056, 9.924], [2.773, 7.508, 6.071], [5.548, 6.995, 6.875], [3.584, 1.217, 7.816], [3.287, 0.515, 10.39], [3.217, 6.475, 8.581], [10.204, 5.124, 10.597], [2.427, 2.361, 11.954], [5.593, 1.722, 9.945], [5.804, 8.753, 12.624], [8.176, 2.557, 9.233], [2.497, 7.604, 7.67], [2.657, 0.742, 11.876], [8.548, 8.969, 5.913], [0.393, 4.509, 6.65], [10.156, 8.69, 12.226], [6.854, 7.806, 7.387], [10.115, 5.268, 9.013], [3.144, 1.736, 9.282], [4.876, 7.866, 11.632], [9.142, 8.653, 8.483], [6.147, 5.694, 6.114], [2.276, 0.732, 5.684], [8.913, 0.657, 7.45], [1.116, 4.415, 10.92], [10.33, 0.14, 5.306], [1.136, 0.162, 12.084], [8.212, 4.478, 7.357], [10.203, 0.653, 11.422], [4.796, 1.503, 5.534], [7.353, 2.122, 11.664], [2.027, 4.667, 6.603], [3.144, 6.507, 10.184], [8.86, 4.403, 11.124], [1.582, 2.186, 9.417], [0.05, 9.358, 8.904], [5.375, 3.306, 9.451], [3.392, 0.009, 13.091], [10.202, 5.817, 16.101], [2.179, 8.01, 11.989], [6.69, 4.342, 6.814], [7.545, 0.778, 5.19], [4.416, 7.71, 5.919], [2.776, 3.269, 6.194], [6.604, 0.862, 10.926], [5.593, 3.934, 7.956], [2.401, 5.958, 5.636], [9.656, 5.201, 7.465], [9.346, 6.672, 6.854], [6.069, 10.236, 11.955], [8.824, 0.057, 5.918], [1.286, 2.849, 10.885], [0.7, 7.862, 11.341], [0.882, 8.316, 9.803], [1.202, 10.078, 6.011], [2.55, 5.073, 8.092], [4.798, 6.534, 8.235], [10.406, 6.475, 11.397], [3.784, 3.22, 9.624], [6.364, 1.635, 5.947], [6.385, 4.159, 10.384], [6.475, 1.238, 7.529], [7.777, 3.326, 10.65], [3.366, 1.736, 6.3], [7.773, 1.135, 8.512], [0.888, 9.844, 7.602], [3.469, 7.038, 11.678], [8.456, 7.984, 7.179], [6.737, 3.186, 5.702], [3.432, 5.934, 12.851], [7.478, 0.122, 9.758], [1.851, 8.677, 5.418], [6.738, 5.789, 17.985], [5.082, 1.864, 23.07], [10.513, 7.072, 19.679], [8.576, 2.961, 19.07], [1.648, 8.364, 19.355], [3.331, 0.716, 23.494], [9.501, 8.906, 17.527], [4.816, 9.648, 17.901], [3.329, 9.782, 21.966], [6.834, 9.78, 21.965], [8.084, 4.99, 14.2], [5.082, 3.117, 21.488], [5.171, 8.715, 14.078], [6.834, 8.408, 23.435], [10.332, 8.407, 23.446], [8.593, 8.369, 21.483], [4.914, 1.656, 17.788], [3.33, 5.969, 23.495], [6.985, 9.573, 19.552], [5.082, 0.393, 21.679], [10.329, 4.527, 21.971], [8.581, 5.645, 21.675], [6.833, 0.716, 23.493], [5.151, 7.146, 17.767], [8.652, 8.022, 19.398], [5.081, 7.115, 23.066], [3.414, 5.929, 17.496], [1.574, 8.369, 21.483], [8.584, 3.119, 21.486], [10.369, 1.798, 19.44], [10.479, 3.562, 17.407], [6.858, 1.862, 19.39], [1.581, 0.396, 21.677], [3.328, 4.528, 21.973], [5.08, 5.642, 21.68], [1.449, 3.196, 19.364], [6.866, 4.357, 19.707], [6.833, 3.157, 23.441], [3.296, 9.547, 19.929], [8.584, 0.396, 21.674], [6.768, 7.079, 19.598], [1.902, 4.921, 18.418], [1.581, 3.118, 21.49], [3.328, 8.408, 23.434], [6.832, 5.967, 23.493], [8.584, 1.863, 23.068], [6.832, 4.529, 21.97], [5.284, 8.44, 16.044], [5.083, 8.368, 21.483], [6.763, 9.853, 16.268], [1.574, 7.733, 14.603], [5.19, 3.154, 19.266], [6.642, 6.786, 15.947], [10.17, 4.34, 19.795], [1.577, 10.041, 17.938], [8.583, 7.115, 23.066], [3.374, 3.642, 19.932], [10.327, 3.155, 23.444], [9.011, 9.345, 13.561], [9.105, 4.202, 15.644], [1.578, 7.116, 23.067], [3.25, 7.086, 19.283], [10.328, 5.963, 23.495], [10.332, 9.777, 21.968], [10.332, 0.712, 23.496], [1.579, 5.644, 21.679], [4.981, 8.294, 19.423], [8.564, 1.23, 17.685], [10.614, 9.804, 14.929], [10.551, 5.67, 18.172], [3.332, 3.158, 23.446], [1.581, 1.862, 23.072], [10.419, 3.03, 14.774], [7.573, 6.688, 14.395], [10.194, 0.211, 18.227], [1.374, 7.277, 17.476], [3.871, 6.818, 15.758], [2.101, -0.65, 14.448], [10.345, 2.249, 11.294], [2.479, 4.72, 15.713], [2.729, 6.199, 14.498], [3.28, 0.515, 17.254], [2.299, 1.237, 15.468], [7.321, 8.114, 12.961], [1.467, 3.005, 15.988], [4.938, 4.608, 17.864], [7.893, 4.012, 17.34], [10.245, 9.559, 19.872], [8.983, 0.443, 12.436], [6.639, 0.379, 17.964], [10.568, 7.894, 16.005], [2.248, 2.207, 17.788], [8.986, 7.786, 14.837], [8.639, 6.462, 18.099], [3.42, 9.516, 15.899]]}, "run_times": ["melt and quench of 2 cells with the learned potential PET-MAD, 64 runs (167 atoms): 2,105 to 6,058 s each on 4 vCPUs (AMD EPYC, Intel Xeon).", "r²SCAN relaxation, 128 runs (167 atoms): 113 to 1,350 s each on 16 vCPUs (AMD EPYC, Intel Xeon).", "HSE06 single point, 4 runs (167 atoms): 551 to 1,048 s each on 16 vCPUs (Intel Xeon)."]}